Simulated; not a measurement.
{"film": "amorphous In–Ga–Zn oxide (In:Ga:Zn = 3:1:2)", "defect": "one H in an oxygen vacancy", "method": "Plane-wave PAW DFT in VASP 6.6.1, with the potentials In_d, Ga_d_GW, Zn, O and H, at 450 eV, in a periodic amorphous cell of about 72 metal atoms, made self-consistent at the one k-point (¼, ¼, ¼). Each run begins with a rough one in PBEsol, which in a charged cell gives a BRMIX warning, as it starts from neutral atoms. Every run is a single point at a structure that r²SCAN relaxed in our DFT code, in a cell that a learned potential had quenched. A defect's structure is a minimum from a search about one site. It needn't be the lowest there, nor its charge the stable one. The cell has one defect for about 100 O, and a uniform background cancels any charge. Its O are matched to the perfect film's by the least movement, which also names any vacant site, and a distance from the defect is from the nearest of that site and its H. r²SCAN and LAK are meta-GGAs, and HSE06 is a screened hybrid. A hyperfine coupling, as ESR or ENDOR sees it, is between the cell's one unpaired electron and a nucleus, with the atoms at rest, scalar relativity and no spin–orbit coupling. It has an isotropic (Fermi contact) part and a dipolar one, and its principal values include both. The core's polarisation is included for O, and left out for the metals. The nuclear g-factors are 5.586 for ¹H, −0.758 for ¹⁷O, 1.231 for ¹¹⁵In, 1.344 for ⁶⁹Ga and 0.350 for ⁶⁷Zn, from PySCF's table. An atom's spin is that within its own sphere, so the atoms' spins add up to less than one, and H's small sphere holds only about 37% of a neutral H atom's. The spread is the share of the atoms over which the spin lies, by the participation ratio of their spins' sizes. The pattern's standard deviation is that in field of all the ESR lines together, resolved splittings included, from the couplings of all the cell's In, Ga and H, taken as those isotopes, over all directions, at a g of 2 and in a much greater field. It isn't one line's width, and where one nucleus gives most of it, ESR may see separate lines. In, Ga and Zn count as bonded to O within 2.65, 2.35 and 2.5 Å, and to H within 2.45, 2.2 and 2.25, and H to O within 1.3.", "film's_making": "The film is modelled by 7 cubic, periodic and stoichiometric cells of 168 atoms, with no surface and no hydrogen of their own. A learned potential cooled each from a melt, at 10 K/ps from 1,900 to 700 K, at no pressure. 1 more of this film's cells was dropped for beginning to crystallise. r²SCAN relaxed the cells to zero pressure, though a cube keeps a shear stress of about 1 GPa, and aged them: it put a vacancy (neutral, and +2) or a proton at each O, or a hydride beside each metal atom, relaxed, undid that and relaxed again, and kept any form that was over 0.04 eV lower with no O–O or metal–metal bond. A wider search can still find lower ones. A sputtered or ALD film isn't made so, and its structure may differ.", "known_errors": "Such a form is almost never the stable one, and many sites have none. Of about 2,100, 99% lay over the mean of the two neighbouring charges in HSE06, and a neutral H atom by 1.7 to 3.2 eV. In eight small radicals in r²SCAN, each element's largest principal values were on average within 3% of those of PySCF with all electrons. In another, whose spin lies in a p orbital of O, r²SCAN's isotropic part there was 50% too large, and HSE06's 4%. At a Zn with spin in its d shell, the core's term that is left out can exceed the isotropic coupling. In six defects' cells in r²SCAN, four k-points moved the largest isotropic coupling by at most 3%, though in three the gap closed, so a larger cell, which wasn't tried, might not hold the electron so. LAK's and HSE06's values are at r²SCAN's structure, and would differ at their own. No second code has repeated a film.", "lab_check": "Against the largest principal values at ten nuclei, of interstitial Zn in ZnSe, H in CaF₂, muonium in MgO and the radicals ZnH, GaO and InO, HSE06's median miss was 5%, with eight within 30%, which passes our bars of 15% and three quarters. r²SCAN's was 5%, and LAK's 6%. But the only Ga and In among them, in GaO and InO, were 46 and 68% too small in HSE06, 30 and 44% in r²SCAN, and 10 and 12% in LAK. We found no measured coupling of a vacancy, or in a film.", "series": "Hyperfine couplings: single H atoms in oxygen vacancies in amorphous In–Ga–Zn oxide (In:Ga:Zn = 3:1:2)", "cell": {"name": "cell 2, site 148", "atoms_with_no_defect": "In36 Ga12 Zn24 O96", "side_Å": 12.87, "film's_density_g/cm³": 6.19}, "charge": "0", "hydrogen_is": "H on metal", "metals_about_the_vacant_site_in_the_perfect_film": "In2GaZn", "atoms_within_4_Å_of_the_defect_or_described_below,_by_their_numbers_in_this_cell,_xyz_in_Å": "the vacant site: 0.18 -0.47 0.02; H 167: 0.00 0.00 0.00; Zn 61: 1.51 0.86 -0.11; In 19: -1.38 0.44 1.18; Ga 37: 0.89 -2.16 0.72; In 11: -1.14 -1.58 -1.34; O 144: 2.34 -1.20 0.07; O 163: -1.06 -2.07 1.25; O 159: 0.41 2.39 -0.95; O 120: -2.74 -0.25 -0.50; O 110: -0.06 0.42 2.83; O 166: -0.97 0.05 -2.87; O 161: 2.27 0.88 -1.94; O 160: 2.52 1.03 1.61; O 119: 1.20 -2.20 2.54; O 107: -2.03 2.46 0.83; O 165: 1.19 -3.58 -0.41; In 7: 0.51 1.71 -2.98; Zn 69: -1.39 3.12 -0.98; Ga 43: -0.64 -2.39 3.08; In 15: 1.96 -0.26 3.33; O 104: -3.27 0.11 2.14; In 21: 3.19 -2.85 -1.06; In 6: 0.46 -5.48 0.03; O 99: -0.67 -2.86 -3.23", "about_this_form": ["A wider search in r²SCAN has since found a lower form at this site and charge.", "In r²SCAN this form's highest filled level lies over the conduction edge or within 0.3 eV of it, so in a larger cell the band may take its electrons."], "electrons": "one more than O²⁻, OH⁻, H⁻ and H₂ need", "spin's_spread": {"r²SCAN": 0.043, "LAK": 0.035, "HSE06": 0.029}, "atom_with_the_most_spin_in_its_sphere": {"r²SCAN": "In 11", "LAK": "In 11", "HSE06": "In 11"}, "nuclei,_which_are_any_H_and_the_atoms_with_the_most_spin_or_contact_density": [{"nucleus": "¹H of atom 167", "neighbours_(and_how_many_O_each_metal_has)": "Zn at 1.74 Å (4 O), In at 1.87 Å (5 O), In at 2.37 Å (5 O); nearest O at 2.60 and 2.63 Å", "spin_in_s,_p_and_d": {"r²SCAN": "0.016 0.002 0.000", "LAK": "0.014 0.002 0.000", "HSE06": "0.014 0.002 0.000"}, "isotropic_coupling_MHz": {"r²SCAN": 65.2, "LAK": 56.1, "HSE06": 56.9}, "principal_values_MHz": {"r²SCAN": [59.7, 61.3, 74.6], "LAK": [49.7, 51.5, 67.0], "HSE06": [50.3, 52.0, 68.4]}}, {"nucleus": "¹¹⁵In of atom 11", "neighbours": "O at 2.19, 2.24, 2.24, 2.33 and 2.64 Å; H at 2.37 Å; nearest metal Ga at 2.86 Å", "from_the_defect_Å": 2.2, "in_the_perfect_film": "O at 2.10, 2.13, 2.26, 2.27, 2.38 and 2.45 Å; nearest metal Ga at 2.90 Å", "moved_from_there_Å": 0.22, "spin_in_s,_p_and_d": {"r²SCAN": "0.184 0.063 0.002", "LAK": "0.207 0.075 -0.001", "HSE06": "0.237 0.068 0.004"}, "isotropic_coupling_MHz": {"r²SCAN": 6012, "LAK": 6510, "HSE06": 6935}, "principal_values_MHz": {"r²SCAN": [5949, 5950, 6135], "LAK": [6433, 6434, 6664], "HSE06": [6862, 6863, 7079]}}, {"nucleus": "¹⁷O of atom 99", "neighbours_(and_how_many_O_each_metal_has)": "Ga at 1.88 Å (4 O), Zn at 1.96 Å (4 O), In at 2.22 Å (6 O), In at 2.33 Å (5 O)", "from_the_defect_Å": 4.13, "in_the_perfect_film": "Ga at 1.88 Å (5 O), Zn at 1.96 Å (4 O), In at 2.25 Å (6 O), In at 2.27 Å (6 O)", "moved_from_there_Å": 0.07, "spin_in_s,_p_and_d": {"r²SCAN": "0.006 0.031 0.000", "LAK": "0.006 0.037 0.000", "HSE06": "0.006 0.034 0.000"}, "isotropic_coupling_MHz": {"r²SCAN": -54.6, "LAK": -55.6, "HSE06": -56.5}, "principal_values_MHz": {"r²SCAN": [-48.2, -48.3, -67.3], "LAK": [-48.6, -48.8, -69.4], "HSE06": [-49.3, -49.4, -70.9]}}, {"nucleus": "¹⁷O of atom 165", "neighbours_(and_how_many_O_each_metal_has)": "Ga at 1.84 Å (4 O), In at 2.08 Å (5 O), In at 2.23 Å (6 O)", "from_the_defect_Å": 3.3, "in_the_perfect_film": "Ga at 1.85 Å (4 O), In at 2.12 Å (5 O), In at 2.45 Å (6 O)", "moved_from_there_Å": 0.54, "spin_in_s,_p_and_d": {"r²SCAN": "0.006 0.028 0.000", "LAK": "0.006 0.035 0.000", "HSE06": "0.006 0.028 0.000"}, "isotropic_coupling_MHz": {"r²SCAN": -51.7, "LAK": -56.4, "HSE06": -52.5}, "principal_values_MHz": {"r²SCAN": [-45.8, -46.1, -63.3], "LAK": [-49.6, -49.8, -69.6], "HSE06": [-46.2, -46.4, -64.8]}}, {"nucleus": "¹¹⁵In of atom 19", "neighbours": "O at 2.11, 2.14, 2.15, 2.27 and 2.53 Å; H at 1.87 Å; nearest metal Zn at 2.95 Å", "from_the_defect_Å": 1.87, "in_the_perfect_film": "O at 2.12, 2.16, 2.17, 2.18, 2.24 and 2.26 Å; nearest metal Zn at 2.99 Å", "moved_from_there_Å": 0.23, "spin_in_s,_p_and_d": {"r²SCAN": "0.009 0.009 0.003", "LAK": "0.011 0.010 0.003", "HSE06": "0.012 0.010 0.003"}, "isotropic_coupling_MHz": {"r²SCAN": 288, "LAK": 306, "HSE06": 337}, "principal_values_MHz": {"r²SCAN": [276, 277, 312], "LAK": [292, 293, 331], "HSE06": [323, 324, 363]}}, {"nucleus": "⁶⁹Ga of atom 37", "neighbours": "O at 1.84, 1.85, 1.86 and 2.03 Å; nearest metal Ga at 2.82 Å", "from_the_defect_Å": 1.96, "in_the_perfect_film": "O at 1.82, 1.83, 1.85 and 1.88 Å; nearest metal Zn at 2.95 Å", "moved_from_there_Å": 0.47, "spin_in_s,_p_and_d": {"r²SCAN": "0.006 0.008 0.006", "LAK": "0.006 0.008 0.007", "HSE06": "0.006 0.010 0.008"}, "isotropic_coupling_MHz": {"r²SCAN": 122, "LAK": 111, "HSE06": 121}, "principal_values_MHz": {"r²SCAN": [112, 114, 141], "LAK": [98, 100, 134], "HSE06": [110, 111, 142]}}, {"nucleus": "¹¹⁵In of atom 6", "neighbours": "O at 2.05, 2.08, 2.08, 2.25 and 2.41 Å; nearest metal Zn at 2.85 Å", "from_the_defect_Å": 5.02, "in_the_perfect_film": "O at 2.07, 2.10, 2.12, 2.25 and 2.42 Å; nearest metal Zn at 2.93 Å", "moved_from_there_Å": 0.27, "spin_in_s,_p_and_d": {"r²SCAN": "0.004 0.000 0.000", "LAK": "0.003 0.000 0.000", "HSE06": "0.003 0.000 0.000"}, "isotropic_coupling_MHz": {"r²SCAN": 126, "LAK": 92, "HSE06": 94}, "principal_values_MHz": {"r²SCAN": [126, 126, 128], "LAK": [91, 91, 93], "HSE06": [93, 93, 95]}}], "ESR_pattern's_standard_deviation_mT": {"whole": {"r²SCAN": 618.3, "LAK": 669.1, "HSE06": 712.7}, "without_the_nucleus_that_adds_most": {"r²SCAN": 41.1, "LAK": 36.4, "HSE06": 39.1}}, "run_times": ["r²SCAN single point with spin, and hyperfine couplings, in VASP (168 atoms): 1,979 s on 16 vCPUs (AMD EPYC).", "LAK single point with spin, and hyperfine couplings, in VASP (168 atoms): 1,995 s on 16 vCPUs (AMD EPYC).", "HSE06 single point with spin, and hyperfine couplings, in VASP (168 atoms): 5,085 s on 32 vCPUs (AMD EPYC)."]}